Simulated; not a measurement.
{"formula": "CaCoOS", "space_group": "P6_3mc", "property": "dielectric response", "method": {"name": "r²SCAN finite displacements for the vibrations and the Born charges, by forces and Berry phases, and HSE06 perturbation theory for the electronic permittivity, at 0 K, in its magnetic order and averaged over that order's domains", "program": "dft", "known_error": "In our tests of this method on magnetic insulators in which HSE06 gave a value, most of them with a U, the electronic permittivity was typically 5% from the measured one (12 crystals, whose mean errors reached 10%), and the static one typically 7% (15, many measured at room temperature, whose mean errors reached 21%)."}, "notes": ["Perturbation theory here doesn't take r²SCAN with spin, so the electronic permittivity is HSE06's, on the same structure.", "The indices and the reflectance, at normal incidence, hold well below the gap and above the vibrations, and the polarisability is by Clausius and Mossotti's relation. A single permittivity is a mean over directions, and the single index and the reflectance follow from the mean electronic permittivity. The principal indices are listed lowest first, and the birefringence is their spread.", "Tensors have x along a and y in the plane of a and b, and a Born tensor is that of the atom at its site's listed position, with a row for each direction of the field.", "The listed frequencies are harmonic, at Γ and transverse, with each degenerate set given once. Stability away from Γ wasn't calculated.", "The static permittivity is for a cell that keeps its shape, so it leaves out any part from a piezoelectric strain.", "The remaining notes are on the crystal's structure and ground state.", "r²SCAN can choose the wrong magnetic order, or give one to a crystal that really has none."], "caution": "Some of these results are doubtful; see the notes after them.", "structure": {"cell": {"a": 3.744, "c": 10.954}, "sites": [["Ca", "2b", "1/3", "2/3", 0], ["Co", "2a", 0, 0, 0.2341], ["O", "2a", 0, 0, 0.0641], ["S", "2b", "1/3", "2/3", 0.307]], "relaxed_in": "r²SCAN", "starting_structure": "a calculated one from the Open Quantum Materials Database"}, "values": {"static_permittivity": 9.58, "electronic_permittivity": 4.72, "ionic_permittivity": 4.86, "refractive_index": 2.17, "principal_refractive_indices": [2.057, 2.23, 2.23], "birefringence": 0.173, "reflectance_below_the_gap": 0.137, "electronic_polarisability_Å3_per_formula_unit": 8.79, "static_permittivity_tensor": [[8.86, 0, 0], [0, 8.86, 0], [0, 0, 11.0]], "electronic_permittivity_tensor": [[4.97, 0, 0], [0, 4.97, 0], [0, 0, 4.23]], "born_charges_e": [{"site": "Ca", "mean": 2.61, "tensor": [[2.52, 0, 0], [0, 2.52, 0], [0, 0, 2.8]]}, {"site": "Co", "mean": 1.31, "tensor": [[1.2, 0, 0], [0, 1.2, 0], [0, 0, 1.54]]}, {"site": "O", "mean": -2.26, "tensor": [[-1.85, 0, 0], [0, -1.85, 0], [0, 0, -3.07]]}, {"site": "S", "mean": -1.67, "tensor": [[-1.87, 0, 0], [0, -1.87, 0], [0, 0, -1.26]]}], "infrared_active_frequencies_cm-1": [129, 198, 268, 312, 372, 561], "permittivity_that_each_adds": [0.68, 1.79, 0.01, 0.64, 1.27, 0.46], "other_optical_frequencies_cm-1": [80, 102, 132, 182, 301, 312, 374, 645], "highest_polar_longitudinal_frequency_cm-1": 658}, "ground_state": {"method": "r²SCAN", "program": "dft", "energy_above_hull_meV_per_atom": 0, "magnetic_order": "antiferromagnetic"}, "notes_on_the_results": {"notes": ["Of the 4.86 that the ions add to the mean permittivity, 1.79 comes from the vibration at 198 cm⁻¹ (kinetic energy 69% Ca and 22% S), 1.27 from that at 372 cm⁻¹ (77% O and 23% Ca) and 0.68 from that at 129 cm⁻¹ (50% Ca, 26% Co, 12% O and 12% S). The polar vibrations' mean frequency, weighted by what each adds and taken over inverse squares, is 216 cm⁻¹.", "The lowest optical vibration's kinetic energy is 61% Co and 28% S, and the highest one's 85% O and 12% Co.", "Where the gap without exact exchange is narrow or closed, as it is here, HSE06's electronic permittivity can be far off.", "For comparison, the crystal was relaxed again and calculated wholly in PBEsol, with a U of 3.32 eV on Co. Its volume there is 0.9% smaller. Its gap on the k-mesh is then 1.83 eV. That gives a mean electronic permittivity of 6.01 and a static one of 11.1, with the lowest vibration at 77 cm⁻¹. That relaxation, and any run in PBEsol with phonons or Berry phases, count in this record's times, but not in its values.", "The remaining notes are on the crystal's structure and ground state.", "A non-collinear magnetic order, of which none was calculated, is likely to be lower.", "Without a U, the gap in r²SCAN of a compound with moments on an open d shell can be several times too narrow."]}, "run_times": {"this_property": ["r²SCAN finite-difference Γ-point phonons with their ground state (32 atoms, 48 k-points, spin-polarised): 14 min on 16 vCPUs (AMD EPYC).", "r²SCAN single point with Berry-phase polarisation, 25 runs (32 atoms, 120 k-points, spin-polarised): 45 s to 2.8 min each on 16 vCPUs (AMD EPYC), summing to 60 min.", "HSE06 single point (32 atoms, 18 k-points, spin-polarised): 2.0 min on 16 vCPUs (AMD EPYC).", "HSE06 DFPT permittivity and Born charges with their ground state (32 atoms, 18 k-points, further k-points of its own for the field's response, spin-polarised): 13 min on 32 vCPUs (AMD EPYC).", "PBEsol+U single point, 2 runs (32 atoms, 24 k-points, spin-polarised): 47 to 53 s each on 4 vCPUs (AMD EPYC).", "PBEsol+U single point (32 atoms, 90 k-points, spin-polarised): 29 s on 16 vCPUs (AMD EPYC).", "PBEsol+U search for the lowest filling of the orbitals (32 atoms, 8 k-points, spin-polarised, light settings): 25 s on 4 vCPUs (AMD EPYC).", "PBEsol+U relaxation (32 atoms, 24 k-points, spin-polarised, 6 steps): 28 s on 16 vCPUs (AMD EPYC).", "PBEsol+U single point with band energies, 3 runs (32 atoms, 90 k-points, spin-polarised): from 45 s (bands at 7 k-points) to 91 s (bands at 45 k-points) on 16 vCPUs (AMD EPYC), summing to 3.1 min.", "PBEsol+U DFPT Γ-point phonons, permittivity and Born charges with their ground state (32 atoms, 36 k-points, further k-points of its own for the field's response, spin-polarised): 5.7 min on 16 vCPUs (AMD EPYC).", "Together these used 30 vCPU-hours."]}}